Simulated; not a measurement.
{"formula": "CoVO3", "space_group": "P-1", "property": "effective masses", "method": {"name": "r²SCAN+U without spin–orbit coupling or phonons, as the bare bands' conductivity masses, averaged over each edge's carriers at 300 K", "program": "The DFT code and BoltzTraP2 26.3.1"}, "notes": ["A carrier's mass is the harmonic mean over directions.", "The distance to the next band is the least at one k-point, among the states within 0.1 eV of the edge.", "The moments are held in their order, which a real crystal may have lost at 300 K. Another order, even of nearly the same energy, can halve or double a heavy mass.", "Values are capped at 50 mₑ. A heavier mass is only rough, and the interpolation's noise can make it far too light.", "These masses can depend strongly on the U, and with the same U two codes differed by a quarter in one of our tests. Real carriers in such a crystal may hop as small polarons, which are left out.", "The remaining notes are on the crystal's structure and ground state.", "In our tests on oxides, the gap in r²SCAN with a U missed measured ones by 0.5 eV on average, and was about as often too wide as too narrow.", "r²SCAN+U can choose the wrong magnetic order, or give one to a crystal that really has none."], "caution": "Some of these results are doubtful; see the notes after them.", "structure": {"cell": {"a": 4.921, "b": 5.04, "c": 5.415, "alpha": 62.44, "beta": 89.76, "gamma": 61.56}, "sites": [["Co", "2i", 0.15, 0.2125, 0.4296], ["V", "2i", 0.3553, 0.7841, 0.0524], ["O", "2i", 0.0739, 0.711, 0.2341], ["O", "2i", 0.2696, 0.6686, 0.7652], ["O", "2i", 0.4647, 0.9857, 0.2386]], "relaxed_in": "r²SCAN+U (U = 2.3 eV on Co and 1 eV on V)", "starting_structure": "a calculated one from the Materials Project"}, "values": {"electron_mass_mₑ": 9.4, "electron_masses_by_direction_mₑ": {"at 13° from b": 5.0, "at 18° from [10−1]": 12, "at 20° from [1−11]": 28}, "electron_density_of_states_mass_mₑ": 14, "effective_density_of_conduction_states_at_300_K_per_cm3": 1.4e+21, "distance_to_the_next_conduction_band_of_its_spin_eV": 0.04, "hole_mass_mₑ": 17, "hole_masses_by_direction_mₑ": {"at 17° from [1−11]": 9.6, "at 17° from b": 20, "at 15° from [10−1]": "over 50"}, "hole_density_of_states_mass_mₑ": 20, "effective_density_of_valence_states_at_300_K_per_cm3": 2.2e+21, "distance_to_the_next_valence_band_of_its_spin_eV": 0.1}, "ground_state": {"method": "r²SCAN+U", "program": "dft", "energy_above_hull_meV_per_atom": 15, "magnetic_order": "antiferromagnetic"}, "notes_on_the_results": {"notes": ["Holes: 9.60 mₑ at 17° from [1−11], 20.1 at 17° from b and 56 at 15° from [10−1], with a harmonic mean of 17.5. Their density-of-states mass, with all bands and valleys, is 20.0 mₑ. At the edge's own wavevector, the next band of its spin lies 0.20 eV lower. Among the states within 0.1 eV of the edge, that vertical distance falls to about 0.10 eV.", "The gap of these bands, 1.35 eV, is well under HSE06's, 2.74, but HSE06 can overstate the gaps of such compounds, so either may be the nearer.", "The magnetic cell is twice as large as the crystal's primitive cell. That folds the bands, so the next band can be the same one, brought from another wavevector."], "on_the_method": {"known_error": "We have no test on magnets or on bands as narrow as its electrons' and holes', whose masses depend strongly on the functional and the U, and whose real carriers often hop as small polarons."}}, "run_times": {"this_property": ["r²SCAN+U single point with band energies, 6 runs (20 atoms, 224 k-points, spin-polarised): from 32 s (bands at 2 k-points) to 55 s (bands at 320 k-points) on 16 vCPUs (AMD EPYC), summing to 4.5 min.", "BoltzTraP2, band interpolation and Boltzmann transport (20 atoms, 12 bands, 437 irreducible k-points): 12 s on 4 vCPUs (Intel Xeon).", "Together these used 73 vCPU-minutes."]}}